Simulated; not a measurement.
{"formula": "Sc3ZrAl8", "space_group": "R3m", "property": "surface energy and work function", "of": {"face": "(0 0 0 1)", "terminations": ["Sc, with Al at 0.54 Å, Sc at 1.10 Å, 3 Al at 2.74 Å and Zr at 4.36 Å beneath it as cut", "3 Al, with Sc at 1.62 Å, Al at 2.16 Å and Zr at 2.71 Å beneath it as cut"]}, "method": {"name": "r²SCAN on a slab", "program": "dft", "known_error": "In our r²SCAN tests, work functions were 0.2 eV too low on average and up to 0.7 (37 faces of 16 crystals), and five elements' mean surface energies within 21% of measurement; compounds' are untested."}, "notes": ["The surface stress is rough: in our test on one face of a metal, it went from 0.8 to 1.9 N/m with the mesh and the thickness.", "The cut breaks 36.6 Sc–Al (3.13 to 3.14 Å), 12.2 Al–Al (2.67 Å) and 4.1 Sc–Sc (3.26 Å) bonds per nm², for the two new faces together.", "The slab's two sides differ, so its energy and stress are their means, and any pair of numbers is in the order of the terminations.", "The slab is bare and stoichiometric. A learned potential (PET-OMat) chose its cut and starting positions, from which r²SCAN relaxed it, with its middle held. A reconstruction may have been missed, and no other thickness was tried."], "values": {"mean_surface_energy_J_per_m2": 1.47, "work_function_eV": [3.52, 4.53], "mean_tensile_surface_stress_averaged_over_directions_N_per_m": 1.7, "outer_atoms_move_out_from_slab_middle_A": [{"Sc": -0.12}, {"Al": -0.02}]}, "structure": {"cell": {"a": 5.33, "c": 26.115}, "sites": [["Sc", "3a", 0, 0, 0], ["Sc", "3a", 0, 0, 0.1249], ["Sc", "3a", 0, 0, 0.5002], ["Zr", "3a", 0, 0, 0.6251], ["Al", "3a", 0, 0, 0.3127], ["Al", "3a", 0, 0, 0.8124], ["Al", "9b", 0.1669, 0.8331, 0.3953], ["Al", "9b", 0.1665, 0.8335, 0.8965]], "relaxed_in": "r²SCAN", "starting_structure": "a calculated one from the Alexandria database", "slab": {"atoms": 24, "thickness_A": 17.4, "surface_cell": {"a": 5.33, "b": 5.33, "gamma": 120.0}}}, "ground_state": {"method": "r²SCAN", "program": "dft", "energy_above_hull_meV_per_atom": 0, "magnetic_order": "none"}, "notes_on_the_results": {"notes": ["Another cut of this face gives 1.42 J/m², as the mean of its two sides."]}, "run_times": {"this_property": ["The learned potential PET-OMat, first guess at the structure, which DFT may not use (12 atoms): 7 s on 4 vCPUs (AMD EPYC).", "The learned potential PET-OMat, screening and relaxations of candidate slabs, 3 runs (at most 112 atoms): from 59 s (1 face) to 4.1 min (12 faces) on 16 vCPUs (AMD EPYC), summing to 7.0 min.", "r²SCAN relaxation in a fixed cell, 5 runs (cell with vacuum): from 13 s (24 atoms, 49 k-points, 4 steps) to 1.9 min (72 atoms, 16 k-points, 5 steps) on 16 vCPUs, summing to 4.2 min.", "r²SCAN single point, 9 runs: from 18 s (24 atoms, 121 k-points, cell with vacuum) to 2.5 min (72 atoms, 36 k-points, cell with vacuum) on 16 vCPUs (Intel Xeon), summing to 9.1 min.", "Together these used 5.4 vCPU-hours.", "These runs were for 5 cuts of its faces together."]}}